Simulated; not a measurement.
{"material": "MoIr on 6H-SiC(000-1)", "family": "contacts to silicon carbide", "design": {"semiconductor": "6H-SiC", "face": "(000-1)", "contact": "MoIr"}, "name": "MoIr on 6H-SiC(000-1)", "semiconductor": "6H-SiC", "semiconductor_face": "(000-1)", "contact": "MoIr", "contact_structure": "relaxed from COD 1523679", "contact_space_group": "Pmma", "spin": "none, so any magnetic order is left out", "terminating_element": null, "segregated_element": null, "method": "Periodic cells of alternating semiconductor and contact, each with two interfaces and its own orientation of the contact, which takes the strain. The learned potential PET-MAD chose each cell's endings and arrangement. Our DFT code then relaxed all but the semiconductor's middle in r²SCAN (PAW, 480 eV). A barrier joins r²SCAN's Fermi level to the bulk's HSE06 band edges through the electrostatic potential in that middle, with spin–orbit coupling in the valence edge. It is the named face's, and the interface energy is the mean of that face's and the opposite one's. The interface energy is against the bulk semiconductor and the strained contact, whose strain energy is the learned potential's, at the chemical potentials given, which are in the middle of any range that is left free, and against the pure element for any added atoms. That with no reservoir has each cell at the potentials that favour it least, of those that the two crystals allow. A relaxation has settled once its forces are under 0.12 eV/Å and the next step promises under 0.03 eV, or once they are under 0.35 eV/Å and two steps have gained under 0.03 eV.", "check_against_measurements": {"summary": "This method failed its comparison with measurements on such contacts. Against 8 published barriers of cleanly laid or reacted contacts on bare 6H-SiC, it was 0.39 eV off (root mean square), and 0.18 eV too high on average. Seven more, on oxygen-covered 3C-SiC, were 0.71 eV too low. Over all 15, the difference between two contacts was 0.51 eV off, which is worse than the 0.41 eV of predicting none, and had the right sign in only 12 of 23 pairs that differ by 0.2 eV or more. Most compounds, and interface energies, are unchecked. The calculated gaps are 0.11 to 0.14 eV under the measured ones in Hara's thesis (Kyoto University). So these values are this method's, and aren't known to be a real contact's.", "properties": {}}, "notes": ["with one cell, the barrier is that of the arrangement found, and another search could give a different one", "on this polar face the barrier is rough, as the potential's slope in the semiconductor's middle is followed in a straight line to the face", "every interface is clean and at 0 K; the search lets the outer 3 to 4 Å of each crystal mix, which for a reactive metal can take up most or all of the contact, as that may be only 11 Å thick", "the search is short and can miss the lowest arrangement, and the barriers have no image lowering or band bending", "the k-mesh is shifted to leave out the zone's centre, so states at a band's very edge aren't sampled; a negative barrier means that the Fermi level lies in the band, and its size is rough", "VASP supplied the band edges' small steps from the k-mesh to the true extrema, and the spin–orbit shift", "the search could add or remove outer atoms, so the element that meets the contact needn't be the one that usually ends this face"], "electron_barrier_eV": 0.75, "hole_barrier_eV": 2.16, "hse06_band_gap_eV": 2.91, "interface_energy_J_per_m2": 1.31, "interface_energy_with_no_reservoir_J_per_m2": 1.88, "values_are": "means over the cells", "cells_without_a_result": 0, "barrier_standard_error_eV": 0.27, "barrier_standard_error_is": "from the 0.27 eV by which such a contact's cells usually scatter", "chemical_potentials_against_the_elements_eV": {"Si": -0.36, "C": -0.36, "Mo": -0.34, "Ir": -0.34}, "cells": [{"contact_face": "(001)", "contact_strains_percent": [4.1, -3.4], "area_angstrom2": 24.6, "formula": "C24Ir14Mo13Si28", "electron_barrier_eV": 0.75, "hole_barrier_eV": 2.16, "interface_energy_J_per_m2": 1.31, "rough_electron_barrier_at_the_opposite_face_eV": 0.86, "k_mesh": [6, 6, 1], "largest_force_eV_per_angstrom": 0.045, "relaxation_settled": true, "thickest_mixed_layer_angstrom": 0.5, "contact_atoms": 27, "contact_atoms_over_3.6_angstrom_from_the_semiconductors": 16, "structure_from_the_learned_potential": {"lattice_angstrom": [[4.615, 2.664, 0.0], [-4.615, 2.664, 0.0], [1.95, 0.631, 38.855]], "species": ["Mo", "Mo", "Ir", "Ir", "Ir", "Ir", "Si", "Mo", "Si", "Si", "Si", "C", "C", "C", "Si", "Si", "Si", "C", "C", "C", "Si", "Si", "Si", "C", "C", "C", "Si", "Si", "Si", "C", "C", "C", "Si", "Si", "Si", "C", "C", "C", "Si", "Si", "Si", "C", "C", "C", "Si", "Si", "Si", "C", "C", "C", "Si", "Si", "Si", "C", "C", "C", "Si", "Si", "Si", "Ir", "Ir", "Mo", "Mo", "Mo", "Mo", "Ir", "Ir", "Ir", "Ir", "Mo", "Mo", "Mo", "Mo", "Ir", "Ir", "Ir", "Ir", "Mo", "Mo"], "cartesian_positions_angstrom": [[1.894, 1.569, -15.373], [-0.413, 2.898, -15.373], [-0.443, 0.252, -14.669], [-2.71, 1.562, -14.616], [-1.524, 3.648, -12.945], [0.692, 2.15, -12.943], [0.72, 4.872, -12.661], [-1.608, 0.929, -12.19], [-1.545, 4.352, -10.446], [0.078, 1.831, -10.449], [-3.124, 1.807, -10.303], [3.089, 3.548, -9.828], [-0.01, 3.553, -9.714], [1.536, 0.9, -9.716], [-1.532, 0.886, -7.913], [-0.007, 3.551, -7.846], [1.537, 0.896, -7.847], [1.547, 2.674, -7.251], [-1.542, 2.652, -7.25], [-0.008, 0.005, -7.25], [-1.538, 2.658, -5.35], [-0.004, 0.003, -5.35], [1.545, 2.668, -5.35], [1.538, 0.888, -4.724], [-1.537, 0.887, -4.714], [0.0, 3.552, -4.724], [1.538, 0.888, -2.831], [-1.538, 0.888, -2.831], [0.0, 3.553, -2.831], [0.0, 1.776, -2.204], [1.538, 4.441, -2.204], [-1.538, 4.441, -2.204], [0.0, 1.776, -0.317], [1.538, 4.441, -0.317], [-1.538, 4.441, -0.317], [-1.538, 2.664, 0.307], [0.0, 0.0, 0.307], [1.538, 2.664, 0.307], [-1.538, 2.664, 2.2], [0.0, 0.0, 2.2], [1.538, 2.664, 2.2], [0.0, 1.776, 2.831], [1.538, 4.441, 2.831], [-1.538, 4.441, 2.831], [0.002, 1.773, 4.717], [1.536, 4.438, 4.711], [-1.539, 4.441, 4.711], [1.549, 0.88, 5.35], [-1.542, 0.891, 5.35], [-0.006, 3.551, 5.35], [-3.063, 3.541, 7.232], [-1.546, 0.89, 7.232], [-0.008, 3.552, 7.232], [-0.0, 0.007, 7.828], [1.529, 2.656, 7.827], [-1.528, 2.655, 7.926], [0.035, 0.314, 9.666], [1.284, 2.477, 9.667], [-1.212, 2.479, 9.846], [2.818, 3.045, 11.266], [0.309, 4.029, 11.267], [0.467, 1.504, 12.183], [-1.955, 2.904, 12.196], [3.841, 2.217, 13.776], [1.532, 3.55, 13.777], [-0.775, 2.217, 14.517], [1.527, 0.887, 14.562], [2.697, 2.884, 16.206], [0.38, 4.201, 16.205], [0.386, 1.546, 16.971], [-1.918, 2.875, 16.971], [1.536, 3.541, 18.631], [-0.771, 4.873, 18.631], [-3.08, 3.54, 19.38], [-0.772, 2.208, 19.377], [2.694, 2.87, 21.045], [0.386, 4.201, 21.045], [0.384, 1.54, 21.803], [-1.92, 2.872, 21.792]]}, "structure_relaxed_in_r2scan": {"lattice_angstrom": [[4.615, 2.664, 0.0], [-4.615, 2.664, 0.0], [1.966, 0.634, 38.754]], "species": ["Mo", "Mo", "Ir", "Ir", "Ir", "Ir", "Si", "Mo", "Si", "Si", "Si", "C", "C", "C", "Si", "Si", "Si", "C", "C", "C", "Si", "Si", "Si", "C", "C", "C", "Si", "Si", "Si", "C", "C", "C", "Si", "Si", "Si", "C", "C", "C", "Si", "Si", "Si", "C", "C", "C", "Si", "Si", "Si", "C", "C", "C", "Si", "Si", "Si", "C", "C", "C", "Si", "Si", "Si", "Ir", "Ir", "Mo", "Mo", "Mo", "Mo", "Ir", "Ir", "Ir", "Ir", "Mo", "Mo", "Mo", "Mo", "Ir", "Ir", "Ir", "Ir", "Mo", "Mo"], "cartesian_positions_angstrom": [[1.894, 1.558, -15.352], [-0.397, 2.918, -15.352], [-0.439, 0.253, -14.673], [-2.697, 1.571, -14.61], [-1.505, 3.723, -12.877], [0.64, 2.108, -12.891], [0.727, 4.894, -12.678], [-1.648, 0.954, -12.188], [-1.542, 4.312, -10.46], [0.106, 1.841, -10.462], [-3.131, 1.807, -10.306], [3.094, 3.54, -9.864], [-0.001, 3.55, -9.7], [1.537, 0.889, -9.701], [-1.532, 0.883, -7.917], [-0.006, 3.55, -7.845], [1.536, 0.892, -7.845], [1.548, 2.672, -7.247], [-1.541, 2.65, -7.247], [-0.01, 0.004, -7.242], [-1.539, 2.656, -5.352], [-0.007, 0.003, -5.35], [1.545, 2.668, -5.352], [1.538, 0.888, -4.723], [-1.539, 0.888, -4.711], [-0.0, 3.552, -4.723], [1.538, 0.888, -2.831], [-1.538, 0.888, -2.831], [0.0, 3.553, -2.831], [0.0, 1.776, -2.204], [1.538, 4.441, -2.204], [-1.538, 4.441, -2.204], [0.0, 1.776, -0.317], [1.538, 4.441, -0.317], [-1.538, 4.441, -0.317], [-1.538, 2.664, 0.307], [0.0, 0.0, 0.307], [1.538, 2.664, 0.307], [-1.538, 2.664, 2.2], [0.0, 0.0, 2.2], [1.538, 2.664, 2.2], [0.0, 1.776, 2.831], [1.538, 4.441, 2.831], [-1.538, 4.441, 2.831], [-0.004, 1.778, 4.724], [1.532, 4.441, 4.717], [-1.543, 4.445, 4.717], [1.544, 0.884, 5.344], [-1.549, 0.896, 5.351], [-0.013, 3.556, 5.351], [-3.073, 3.548, 7.231], [-1.554, 0.9, 7.244], [-0.02, 3.557, 7.243], [-0.009, 0.017, 7.82], [1.517, 2.66, 7.82], [-1.541, 2.664, 7.941], [0.044, 0.294, 9.669], [1.301, 2.473, 9.667], [-1.227, 2.484, 9.871], [2.836, 3.054, 11.241], [0.311, 4.005, 11.248], [0.521, 1.472, 12.153], [-1.888, 2.858, 12.25], [3.879, 2.233, 13.757], [1.544, 3.519, 13.762], [-0.735, 2.198, 14.496], [1.57, 0.868, 14.538], [2.716, 2.874, 16.185], [0.4, 4.192, 16.186], [0.411, 1.53, 16.936], [-1.893, 2.857, 16.932], [1.549, 3.539, 18.577], [-0.752, 4.882, 18.582], [-3.059, 3.541, 19.323], [-0.755, 2.207, 19.327], [2.715, 2.88, 21.005], [0.399, 4.193, 21.002], [0.391, 1.539, 21.728], [-1.906, 2.872, 21.734]]}}], "notes_on_the_results": {"notes": ["the search could add or remove atoms at the chemical potentials given, as if from a reservoir, and the interface energy includes what that gained; had the two crystals been their only source, with pure elements left over, the same cells would give 1.88 J/m², or less if those elements reacted in turn"]}, "run_times": ["structure search with the learned potential PET-MAD, 5 runs (74 to 150 atoms): 469 to 878 s each on 16 vCPUs (AMD EPYC).", "r²SCAN relaxation in our DFT code (79 atoms): 104 s on 16 vCPUs (AMD EPYC).", "r²SCAN single point in our DFT code (79 atoms): 163 s on 16 vCPUs (AMD EPYC)."]}